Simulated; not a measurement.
{"formula": "K3TmNb2O8", "space_group": "P-3m1", "property": "effective masses", "method": {"name": "r²SCAN without spin–orbit coupling or phonons, as the bare bands' conductivity masses, averaged over each edge's carriers at 300 K", "program": "Our DFT code and BoltzTraP2 26.3.1"}, "notes": ["A carrier's mass is the harmonic mean over directions.", "The distance to the next band is the least at one k-point, among the states within 0.1 eV of the edge.", "Real 4f levels, which are left out, can lie within the gap, and then take the place of a band edge.", "The remaining notes are on the crystal's structure and ground state.", "Tm is calculated as trivalent, with its 4f electrons held in the core, so their moment and levels are left out. Its PAW file is pslibrary's, regenerated with an added f projector that was set by agreement with VASP.", "Tm's empty 4f level may really lie below the conduction band, and narrow the gap.", "The gap in r²SCAN is usually too narrow, unless a real 4f level lies inside it."], "caution": "Some of these results are doubtful; see the notes after them.", "structure": {"cell": {"a": 6.051, "c": 7.574}, "sites": [["K", "1a", 0, 0, 0], ["K", "2d", "1/3", "2/3", 0.3356], ["Tm", "1b", 0, 0, 0.5], ["Nb", "2d", "1/3", "2/3", 0.7707], ["O", "2d", "1/3", "2/3", 1.0072], ["O", "6i", 0.1683, 0.8317, 0.6766]], "relaxed_in": "r²SCAN", "starting_structure": "a calculated one from the Alexandria database"}, "values": {"electron_mass_mₑ": 1.2, "electron_masses_by_direction_mₑ": {"in the ab plane": 1.0, "along c": 2.0}, "electron_density_of_states_mass_mₑ": 1.9, "effective_density_of_conduction_states_at_300_K_per_cm3": 6.5e+19, "conduction_bottom_at": "Γ", "distance_to_the_next_conduction_band_eV": 0.0, "hole_mass_mₑ": 3.9, "hole_masses_by_direction_mₑ": {"in the ab plane": 3.7, "along c": 4.4}, "hole_density_of_states_mass_mₑ": 9.0, "effective_density_of_valence_states_at_300_K_per_cm3": 6.7e+20, "valence_top_at": "M", "distance_to_the_next_valence_band_eV": 0.0}, "ground_state": {"method": "r²SCAN", "program": "our DFT code", "energy_above_hull_meV_per_atom": 25, "magnetic_order_without_4f_moments": "none"}, "notes_on_the_results": {"notes": ["Two bands meet at the conduction bottom, to within 5 meV."], "on_the_method": {"known_error": "We have no test on bands as narrow as its holes', whose masses depend strongly on the functional, and whose real carriers often hop as small polarons."}}, "run_times": {"this_property": ["Our DFT code, r²SCAN single point with band energies, 2 runs (14 atoms, 36 k-points): 10 s (bands at 1 k-point) and 16 s (bands at 38 k-points) on 4 vCPUs (Intel Xeon).", "Our DFT code, r²SCAN single point with band energies, 4 runs (14 atoms, 36 k-points): from 21 s (bands at 320 k-points) to 31 s (bands at 233 k-points) on 16 vCPUs (Intel Xeon), summing to 1.8 min.", "BoltzTraP2, band interpolation and Boltzmann transport (14 atoms, 9 bands, 489 irreducible k-points): 4 s on 4 vCPUs (AMD EPYC).", "Together these used 31 vCPU-minutes."]}}